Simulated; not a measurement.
{"formula": "ScCrF6", "space_group": "Fm-3m", "property": "magnetic ground state among collinear orders", "method": {"name": "r²SCAN+U (U = 1 eV on Cr)", "program": "dft", "known_error": "On oxides and halides with a U in our tests, it told rightly whether a magnet has a net moment or is an antiferromagnet in 158 of 184, missed measured ordered moments by 0.3 μB on average, and gave an order to 10 of 11 that really have none. Its competing phases and elements may have used one too. Put on one zero, their energies agreed within 0.13 meV per atom in nine of ten, but about one magnetic run in fifty ended in another state."}, "notes": ["The moments are spins alone, and a site's is that within a sphere whose radius is about 0.4 of its atom's shortest bond.", "In our tests on five chlorides and bromides, the gap in r²SCAN with a U was up to 1.5 eV too narrow. We have tested no fluoride, whose gap may be several eV too narrow."], "caution": "Some of these results are doubtful; see the notes after them.", "structure": {"cell": {"a": 7.832}, "sites": [["Sc", "4a", 0, 0, 0], ["Cr", "4b", 0.5, 0.5, 0.5], ["F", "24e", 0.2567, 0, 0]], "relaxed_in": "r²SCAN+U (U = 1 eV on Cr)", "starting_structure": "a calculated one, made by putting other elements into a structure from the Materials Project or the Crystallography Open Database and relaxing it with the learned potential PET-OMat"}, "values": {"magnetic_order": "antiferromagnetic", "kind_of_order_is_decided_in_this_method": true, "net_moment_μB_per_formula_unit": 0.0, "site_moments_μB": {"Cr": [2.4, -2.4]}, "list_of_orders": [{"order": "the ground state's order (spins opposed in 2/3 of the Cr–Cr pairs at 5.54 Å)", "energy_meV_per_magnetic_atom": -1.5}, {"order": "spins opposed in half of the Cr–Cr pairs at 5.54 Å", "energy_meV_per_magnetic_atom": -1.3}, {"order": "parallel spins", "energy_meV_per_magnetic_atom": 0}, {"order": "no moments", "energy_meV_per_magnetic_atom": 3761}]}, "ground_state": {"method": "r²SCAN+U", "program": "dft", "energy_above_hull_meV_per_atom": 7}, "notes_on_the_results": {"notes": ["By their coarse meshes of k-points, the list's energies can be several meV off.", "The crystal lies 7 meV per atom above another structure of this formula, one from our own calculations in space group R-3.", "Spins are opposed in 2/3 of the Cr–Cr pairs at 5.54 Å and in none at 7.83 Å. The spins form alternating (100) layers, 3.9 Å apart.", "This is the lowest state found from four collinear starts. The list's distances and energies, per Cr, are from rougher runs with fewer k-points, on the structure relaxed from parallel spins. With the full k-points, and relaxed only where that promised a gain, this state lies 1.5 meV per Cr below parallel spins. Relaxing this order promised next to no gain, so its structure is the one to which the parallel start relaxed. In the list, the state at +3761 is a metal."]}}